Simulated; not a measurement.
{"formula": "FeNbTe2", "space_group": "P2_1/c", "property": "one free layer's structure and bands, and the energy to peel it off the crystal", "method": {"name": "r²SCAN+rVV10", "program": "dft", "known_error": "Layers with moments or a Hubbard U are all but untested against measurement, and in our tests of r²SCAN+rVV10 on others its exfoliation energies lay within the wide scatter of measurements for three crystals and 35% under the one measurement for a fourth, and of gapless layers only graphene has been compared, whose work function it put 0.3 eV too low."}, "notes": ["The layer's values leave out spin–orbit coupling.", "The free layer keeps the order of spins that it has within the crystal, and no other was tried.", "r²SCAN can give a metal moments that the real one lacks, so the layer's may be false, and so may the bands that it has with them.", "The shortest contact between the crystal's layers is Te–Te.", "The layer was relaxed with about 14 Å of vacuum between its images, keeping its symmetry, and wasn't tested for distortions or unstable vibrations. Its cell is converged to about 0.3% by its stress, with any steps made between relaxations in fixed cells.", "The space group and the ground state are the bulk crystal's, as are the sizes of the errors in the later notes, though their warnings about the method hold for the layer too.", "The remaining notes are on the crystal's structure and ground state.", "r²SCAN+rVV10 can give a metal moments that are too large, or that the real one lacks, and can choose the wrong order.", "r²SCAN puts the magnetic metals Cr, Fe and Co too low in energy beside many of their compounds, so this crystal's energy above the hull may be too high."], "caution": "Some of these results are doubtful; see the notes after them.", "values": {"exfoliation_energy_meV_per_Å2": 22.8, "exfoliation_energy_meV_per_atom": 74, "layer_band_gap_eV": 0.0, "layer_states_at_fermi_level_per_eV_per_atom": 0.24, "layer_band_overlap_eV": 0.15, "layer_work_function_eV": 4.48, "layer_magnetic_order": "ferrimagnetic", "layer_net_moment_μB_per_formula_unit": 2.0, "layer_thickness_between_outermost_nuclei_Å": 4.55, "layer_strain_when_freed_percent": {"least": -0.1, "greatest": 0.4}, "layer_spacing_in_the_crystal_Å": 7.39, "shortest_contact_between_layers_Å": 3.94}, "structure": {"free_layer": {"layer_group_in_its_standard_setting": "p2_1/b11", "cell": {"a": 6.381, "b": 8.089, "gamma": 90.0}, "columns": ["element", "x", "y", "height_Å", "moment_within_its_sphere_μB"], "atoms": [["Fe", 0.1399, 0.9878, -0.775, 2.53], ["Fe", 0.3601, 0.4878, -0.775, 2.53], ["Fe", 0.6399, 0.5122, 0.775, 2.53], ["Fe", 0.8601, 0.0122, 0.775, 2.53], ["Nb", 0.5278, 0.1883, -0.165, -0.39], ["Nb", 0.9722, 0.6883, -0.165, -0.39], ["Nb", 0.0278, 0.3117, 0.165, -0.39], ["Nb", 0.4722, 0.8117, 0.165, -0.39], ["Te", 0.2375, 0.239, -2.275, 0.0], ["Te", 0.2625, 0.739, -2.275, 0.0], ["Te", 0.7492, 0.9557, -1.706, 0.01], ["Te", 0.7508, 0.4557, -1.706, 0.01], ["Te", 0.2492, 0.5443, 1.706, 0.01], ["Te", 0.2508, 0.0443, 1.706, 0.01], ["Te", 0.7375, 0.261, 2.275, 0.0], ["Te", 0.7625, 0.761, 2.275, 0.0]], "relaxed_in": "r²SCAN+rVV10"}, "bulk_crystal": {"cell": {"a": 7.404, "b": 6.357, "c": 8.1, "beta": 92.94}, "sites": [["Fe", "4e", 0.1066, 0.1394, 0.4933], ["Nb", "4e", 0.0216, 0.5277, 0.6913], ["Te", "4e", 0.2297, 0.7514, 0.9682], ["Te", "4e", 0.3092, 0.2394, 0.7534]], "relaxed_in": "r²SCAN+rVV10", "starting_structure": "a measured one from the Crystallography Open Database"}}, "ground_state": {"method": "r²SCAN+rVV10", "program": "dft", "energy_above_hull_meV_per_atom": 50, "magnetic_order": "ferrimagnetic", "kind_of_order_is_decided_in_this_method": false}, "notes_on_the_results": {"notes": ["The layer's bands overlap only slightly, and the method makes gaps too narrow, so the real layer may have one.", "The remaining notes are on the crystal's structure and ground state.", "The magnetic order is undecided, since the lowest states are too close to rank with confidence."]}, "run_times": {"this_property": ["r²SCAN+rVV10 single point, 11 runs (16 atoms, spin-polarised): from 35 s (63 k-points, cell with vacuum) to 2.1 min (567 k-points) on 16 vCPUs (AMD EPYC), summing to 14 min.", "r²SCAN+rVV10 relaxation in a fixed cell, 4 runs (16 atoms, 63 k-points, spin-polarised, cell with vacuum): from 48 s (5 steps) to 58 s (6 steps) on 16 vCPUs (AMD EPYC), summing to 3.6 min.", "r²SCAN+rVV10 single point with band energies, 4 runs (16 atoms, 63 k-points, spin-polarised, cell with vacuum): from 50 s (bands at 32 k-points) to 1.9 min (bands at 101 k-points) on 16 vCPUs (AMD EPYC), summing to 4.7 min.", "Together these used 6.0 vCPU-hours."]}}